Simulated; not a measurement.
{"series": "Interstitials at the 90° Shockley partial (double period) in Ge", "what_changes": "the defect", "about": "These values are gathered from the members' own records, and the series may have further members that aren't given here. A pair of members is compared in the methods that have both. The methods disagree on it if two put it in opposite orders, each by more than any stated margin, and it's otherwise too close to tell if one is within that margin. Signs are counted likewise. A percentage is null where the mean size is within the margin. Agreement between methods doesn't show that they're right.", "quantities": [{"quantity": "the binding energy at the best place found, with the Fermi level at mid-gap unless a note says otherwise, in eV (positive for attraction)", "methods_and_checks": ["Plane-wave PAW DFT, on periodic arrays of dislocations 1 to 4 nm apart. r²SCAN relaxed the structures, and the other methods are single points. This kind of calculation missed its small check against measurements. In Si, r²SCAN binds neutral O 44% and neutral B 90% more strongly than measured, and neutral Au 53% more weakly, though measurements average over sites. A weaker check of sites, mostly against images of nitride alloys, passed with 9 of 10: in eight cases in GaN, AlN and diamond (four from one experiment) r²SCAN puts the solute on the observed side of the core, as its size alone would, and in GaN it picks the dislocation that gathers more Al, but not the one that gathers more Mg. Binding energies in other hosts, and the charge levels, are unchecked."], "members": [{"member": "H", "note": "Its charge is −1 at the core and +1 in the perfect crystal. Its record lists doubts.", "r²SCAN": 0.53, "HSE06": 0.59, "dielectric-dependent r²SCAN hybrid": 0.54}, {"member": "He", "note": "Its record lists doubts.", "r²SCAN": 0.45, "HSE06": 0.44, "dielectric-dependent r²SCAN hybrid": 0.45}, {"member": "Li", "note": "Its charge is +1 at the core and +1 in the perfect crystal. Its record lists doubts.", "r²SCAN": 0.28, "HSE06": 0.25, "dielectric-dependent r²SCAN hybrid": 0.28}, {"member": "B", "note": "Its charge is −1 at the core and +1 in the perfect crystal. Its record lists doubts.", "r²SCAN": 2.44, "HSE06": 2.51, "dielectric-dependent r²SCAN hybrid": 2.48}, {"member": "C", "note": "Its charge is −1 at the core and 0 in the perfect crystal. Its record lists doubts.", "r²SCAN": 2.18, "HSE06": 2.18, "dielectric-dependent r²SCAN hybrid": 2.22}, {"member": "N", "note": "Its charge is −1 at the core and −1 in the perfect crystal. Its record lists doubts.", "r²SCAN": 1.9, "HSE06": 1.99, "dielectric-dependent r²SCAN hybrid": 1.91}, {"member": "O", "note": "Its record lists doubts.", "r²SCAN": 0.95, "HSE06": 0.98, "dielectric-dependent r²SCAN hybrid": 0.98}, {"member": "F", "note": "Its charge is −1 at the core and −1 in the perfect crystal. Its record lists doubts.", "r²SCAN": 0.64, "HSE06": 0.63, "dielectric-dependent r²SCAN hybrid": 0.65}, {"member": "Na", "note": "Its charge is +1 at the core and +1 in the perfect crystal. Its record lists doubts.", "r²SCAN": 1.04, "HSE06": 1.04, "dielectric-dependent r²SCAN hybrid": 1.04}, {"member": "Cl", "note": "Its charge is −1 at the core and +1 in the perfect crystal. Its record lists doubts.", "r²SCAN": 1.6, "HSE06": 1.67, "dielectric-dependent r²SCAN hybrid": 1.62}, {"member": "Ti", "note": "Its charge is 0 at the core and +1 in the perfect crystal. Its record lists doubts.", "r²SCAN": 0.96, "HSE06": 0.77, "dielectric-dependent r²SCAN hybrid": 0.9}, {"member": "Fe", "note": "Its charge is +1 at the core and +1 in the perfect crystal. Its record lists doubts.", "r²SCAN": 0.48, "HSE06": 0.28, "dielectric-dependent r²SCAN hybrid": 0.44}, {"member": "Co", "note": "Its charge is −1 at the core and +1 in the perfect crystal. Its record lists doubts.", "r²SCAN": 0.43, "HSE06": 0.29, "dielectric-dependent r²SCAN hybrid": 0.36}, {"member": "Ni", "note": "Its record lists doubts.", "r²SCAN": 0.67, "HSE06": 0.6, "dielectric-dependent r²SCAN hybrid": 0.68}, {"member": "Cu", "note": "Its charge is −1 at the core and +1 in the perfect crystal. Its record lists doubts.", "r²SCAN": 0.49, "HSE06": 0.51, "dielectric-dependent r²SCAN hybrid": 0.47}, {"member": "Ge", "note": "Its record lists doubts.", "r²SCAN": 2.18, "HSE06": 2.06, "dielectric-dependent r²SCAN hybrid": 2.23}, {"member": "Pd", "note": "Its record lists doubts.", "r²SCAN": 0.87, "HSE06": 0.84, "dielectric-dependent r²SCAN hybrid": 0.86}, {"member": "Ag", "note": "Its charge is +1 at the core and +1 in the perfect crystal. Its record lists doubts.", "r²SCAN": 0.96, "HSE06": 0.91, "dielectric-dependent r²SCAN hybrid": 0.96}], "agreement": {"margin": 0.03, "all methods": {"on_each_member's_sign": {"agree": 18, "disagree": 0}, "on_each_pair's_order": {"agree": 140, "disagree": 1, "too_close_to_tell": 12}}, "HSE06 against r²SCAN": {"on_each_member's_sign": {"agree": 18, "disagree": 0}, "on_each_pair's_order": {"agree": 141, "disagree": 1, "too_close_to_tell": 11}, "mean_difference": -0.0283, "mean_absolute_difference_as_percent_of_the_mean_size": 6.2, "mean_absolute_difference_in_changes_between_members_as_percent_of_their_mean_size": 12.9}, "dielectric-dependent r²SCAN hybrid against r²SCAN": {"on_each_member's_sign": {"agree": 18, "disagree": 0}, "on_each_pair's_order": {"agree": 144, "disagree": 0, "too_close_to_tell": 9}, "mean_difference": 0.00111, "mean_absolute_difference_as_percent_of_the_mean_size": 2.2, "mean_absolute_difference_in_changes_between_members_as_percent_of_their_mean_size": 4.7}}}]}